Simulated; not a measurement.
{"material": "amorphous Sb₄₈Ge₁₇Te₃₅", "nominal_atomic_percent": {"Ge": 17.0, "Sb": 48.0, "Te": 35.0}, "how_its_cells_were_made": "A learned potential (a NEP) cooled 6 melts of about 100 atoms (starting temperature 1200 K) at 0.7 to 2.1 K/ps, under 0.3 GPa, and another, PET-MAD, annealed them. VASP, in r²SCAN+rVV10 without spin, then relaxed each glass's atoms and volume at 0 K. The melts were cooled under a load, which was chosen to bring six trial glasses near their measured densities. So fast a quench leaves more disorder than a real glass has, and the composition may really crystallise or unmix.", "cell": "Number 6 of 6. One cell's values scatter about the glass's.", "atoms_in_the_cell": {"Ge": 17, "Sb": 48, "Te": 35}, "structure": {"method": "A learned potential's quench, last relaxed in r²SCAN+rVV10 by our DFT code.", "cubic_cell_side_angstrom": 14.843, "positions_angstrom": {"Ge": [[10.11, 0.81, 1.77], [11.41, 2.84, 6.05], [6.91, 7.78, 1.0], [12.69, 2.46, 4.0], [14.64, 7.84, 5.48], [0.19, 3.14, 4.37], [6.58, 8.89, 13.57], [11.96, 5.12, 6.75], [5.7, 5.94, 2.15], [8.39, 10.11, 10.34], [5.21, 6.96, 4.42], [2.57, 10.25, 13.57], [14.1, 4.84, 7.87], [8.77, 8.46, 3.83], [5.92, 1.35, 4.21], [6.56, 6.83, 10.51], [9.42, 0.42, 4.19]], "Sb": [[4.75, 2.93, 11.91], [2.86, 13.84, 10.07], [1.74, 3.61, 0.95], [13.85, 8.57, 10.89], [2.98, 8.97, 9.97], [0.09, 4.05, 13.4], [11.71, 0.85, 7.89], [3.17, 11.23, 3.21], [4.55, 5.65, 12.76], [14.07, 12.09, 8.87], [11.15, 13.83, 5.76], [0.33, 8.14, 13.46], [10.35, 6.53, 8.33], [4.77, 12.66, 1.27], [2.56, 12.9, 14.27], [1.08, 3.13, 6.93], [7.01, 12.38, 11.18], [1.4, 11.39, 10.73], [10.1, 10.11, 0.23], [4.52, 14.03, 12.45], [2.6, 3.12, 9.98], [6.17, 3.94, 7.78], [1.11, 0.96, 11.33], [11.77, 8.68, 7.09], [11.97, 13.79, 1.19], [11.94, 10.43, 12.05], [8.11, 2.26, 12.61], [5.89, 10.44, 6.86], [0.73, 13.83, 4.74], [11.79, 6.41, 10.91], [14.76, 5.19, 2.7], [8.17, 13.38, 7.26], [10.03, 10.21, 5.43], [4.78, 10.2, 11.89], [12.19, 0.94, 12.48], [8.12, 0.21, 14.84], [7.1, 3.68, 1.74], [2.66, 5.57, 6.4], [12.27, 6.87, 4.74], [12.4, 11.02, 3.89], [2.97, 1.43, 13.56], [9.5, 4.62, 3.08], [12.98, 14.68, 3.77], [9.55, 7.46, 1.44], [11.5, 3.12, 1.63], [8.84, 2.78, 5.3], [3.65, 1.04, 5.81], [5.68, 12.78, 8.55]], "Te": [[13.19, 6.06, 14.28], [4.34, 5.77, 8.88], [14.72, 10.44, 5.77], [8.48, 1.19, 8.13], [9.09, 14.53, 10.65], [9.82, 11.96, 2.32], [6.56, 9.58, 2.94], [10.74, 10.73, 9.4], [1.74, 5.77, 11.73], [7.23, 13.78, 4.56], [3.31, 9.49, 7.2], [7.48, 8.59, 8.37], [13.48, 12.78, 11.66], [13.89, 10.47, 14.7], [1.71, 7.09, 3.76], [10.27, 13.75, 13.37], [7.47, 4.79, 14.01], [3.47, 9.32, 1.07], [3.51, 13.08, 6.02], [13.25, 4.1, 10.21], [7.74, 6.53, 5.32], [3.49, 5.87, 0.58], [1.65, 1.26, 3.2], [8.73, 8.09, 12.11], [13.9, 0.89, 14.72], [7.95, 4.56, 10.09], [7.6, 11.19, 14.31], [10.71, 3.27, 13.17], [0.36, 7.22, 8.0], [5.05, 0.65, 1.73], [14.64, 14.81, 8.09], [4.73, 1.52, 8.56], [0.7, 12.28, 2.36], [4.63, 4.2, 4.91], [12.92, 8.9, 2.06]]}}, "density": {"method": "The volume that VASP's r²SCAN+rVV10 gave after the learned potential's quench.", "known_error": "It was about 4% under the measured density in 32 chalcogenide glasses and films.", "g_per_cm3": 5.86}, "thermal_conductivity": {"method": "Calculated by the harmonic theory of Allen and Feldman, in r²SCAN+rVV10 without spin, by our plane-wave PAW DFT code. That relaxed the cell's atoms again at its volume, to 0.003 eV/Å, and found its force constants by perturbation theory, at 300 eV and Γ. They were interpolated to 4×4×4 wavevectors. The long-ranged forces of the Born charges are left out in this cell, where the filled and empty levels at that k-point, which may be a defect's, lie within 0.5 eV, and the levels there are smeared by 0.05 eV. A mode's diffusivity sums its couplings to the others by the heat flux, and we gave that sum's delta function a Gaussian's standard deviation of 0.29 meV, which is four spacings of the lower half of the modes. The modes have Bose–Einstein statistics, and the structure is frozen at every temperature. Anharmonicity, the long free paths of sound waves, any electrons' heat and a film's interfaces are left out.", "known_error": "It usually reads low, and it failed its check on changes. For about 35 chalcogenide glasses and films at room temperature, it gave a median of about 0.75 of the measured value, and 0.6 to 1.15 for eight in ten. Most bulk selenides read about 0.7, as did Ge₂Sb₂Te₅, the best-measured film, while one laboratory's films and two Te-rich glasses mostly read high. It followed the changes among bulk Ge–Ga–Se glasses, but among like tellurides it did worse than assuming none. Other temperatures are unchecked, and many such glasses soften or crystallise below 600 K.", "at_300_k_w_per_m_k": 0.153, "along_x_y_and_z_at_300_k_w_per_m_k": [0.149, 0.149, 0.161], "by_temperature_w_per_m_k": {"100 K": 0.144, "150 K": 0.149, "200 K": 0.151, "250 K": 0.152, "300 K": 0.153, "400 K": 0.154, "500 K": 0.154, "600 K": 0.154}}, "notes_on_the_results": {"remarks": ["1 of the 6 melts showed Bragg peaks at first, and ended amorphous only when cooled again, faster."]}, "run_times": ["r²SCAN+rVV10 relaxation, perturbation theory and Allen–Feldman sums in our DFT code (100 atoms): 2,278 s on 16 vCPUs (AMD EPYC)."]}